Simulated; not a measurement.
{"formula": "Sc3SiC3", "space_group": "Cmcm", "property": "optical response and colour of a metal", "method": {"name": "r²SCAN", "program": "dft", "known_error": "In our tests on 21 metals, its reflectance near 633 nm missed the measured one by 4 percentage points in the median, but by 19 to 28 in copper, TiN and AuAl₂, and in an earlier test by 38 in VN."}, "notes": ["The spectrum is that of independent particles, without local fields or spin–orbit coupling. The free electrons' damping isn't calculated, but taken as 0.1 eV. The transitions between bands are smeared by 0.1 eV, and their lifetimes, which would smooth peaks and dips, are left out.", "A reflectance is a flat surface's at normal incidence, and the colour is that of its mirror reflection in daylight. They and ε are means over polarisations. The film is free-standing and has that mean ε, and the sunlight is AM1.5G. The sphere is far smaller than the wavelength, and a value for a range is a mean over photon energy.", "The lowest plasmon is taken as the first energy at which ε₁ rises through zero with an ε₂ under 2, or under 5 if that zero is sharp. The strongest peak of energy loss can lie far higher. Over 8 eV ε₁ often grazes zero, so the plasmon can be many eV wide, and another zero could have counted. Its energy hasn't been tested against measurement."], "values": {"unscreened_plasma_energy_of_free_electrons_eV": 2.55, "least_unscreened_plasma_energy_over_polarisations_eV": 1.61, "polarisation_of_plasmon_and_onset": "along c", "lowest_plasmon_eV": 12.54, "interband_onset_eV": null, "reflectance_percent": {"450 nm": 36, "550 nm": 37, "633 nm": 35, "650 nm": 35}, "permittivity_at_633_nm": {"ε1": 7.1, "ε2": 9.7}, "interband_ε2": {"0.5 eV": 14, "0.75 eV": 12, "1 eV": 9.1, "1.25 eV": 11, "1.5 eV": 11, "2 eV": 9.7, "3 eV": 7.9, "5 eV": 7.9}, "colour_CIELAB": {"L*": 67, "a*": -2, "b*": 1, "C*": 3}, "sunlight_absorbed_by_an_opaque_piece_percent": 61, "daylight_through_a_10_nm_film_percent": 38, "width_of_hyperbolic_range_eV": 0.2, "absorption_of_a_small_sphere_in_water_um2_per_um3": {"400 to 700 nm": 14, "700 to 1350 nm": 7.1}, "mean_interband_ε2_from_800_to_2500_nm": 11}, "structure": {"cell": {"a": 8.156, "b": 9.812, "c": 4.639}, "sites": [["Sc", "4c", 0, 0.1062, 0.25], ["Sc", "8g", 0.2267, 0.3796, 0.25], ["Si", "4c", 0, 0.6918, 0.25], ["C", "4c", 0, 0.8836, 0.25], ["C", "8g", 0.2115, 0.6233, 0.25]], "relaxed_in": "r²SCAN", "starting_structure": "a calculated one from the Alexandria database"}, "ground_state": {"method": "r²SCAN", "program": "dft", "energy_above_hull_meV_per_atom": 11, "magnetic_order": "none"}, "notes_on_the_results": {"notes": ["The free electrons' plasma energy is 2.55 eV (1.8 along a, 1.6 along b and 3.7 along c). The plasmon is given for light polarised along c, where the crystal conducts best. That polarisation's ε₁ first rises through zero at 1.06 eV, but with an ε₂ of 6.7 that is too damped to count as a plasmon. The lowest zero that is sharp, or has little loss, is the plasmon at 12.54 eV.", "Up to 8 eV, the mean ε₂ of the transitions between bands has a local peak of 12 at 1.4 eV. For light polarised along c, the ε₂ of the transitions between bands is already over 1 at 0.3 eV, the lowest energy that is looked at, so no onset is given. A clear window, in which it stays under 1 just above the plasmon, is looked for only where the plasmon lies under 5 eV.", "At 633 nm, by axis, ε is 8.8 + 12i along a, 6.6 + 11i along b and 5.7 + 6.3i along c. Depending on the polarisation, it reflects 40% along a, 37% along b and 28% along c, a contrast of 12 points.", "Between 0.5 and 5 eV, a small sphere of it in water absorbs with its most prominent peak at 0.97 eV, where its cross-section for each volume is 7.5 μm² per μm³ and ε is −2.8 + 6.8i for the polarisation that absorbs most. By 5 eV that cross-section has risen further, to 40. The sphere's plasmon needs ε₁ near −3.5 and a small ε₂.", "From 0.54 eV to 0.74 eV the crystal is hyperbolic: ε₁ is negative for one polarisation and positive for another, and in both larger in size than ε₂. The loss matters least at 0.64 eV, where ε is 18 + 12i along a, 3.8 + 15i along b and −23 + 13i along c. Its lower end is set by the positive ε₁, and just beyond it ε is 12 + 12i along a. Its upper end is set by the positive ε₁, and just beyond it ε is 17 + 17i along a."]}, "run_times": {"this_property": ["r²SCAN single point with independent-particle optics (14 atoms, 336 k-points, 168-point k-mesh for the optics, 139 bands, k·p interpolation between the k-points): 84 s on 4 vCPUs (AMD EPYC)."]}}